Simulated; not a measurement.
{"formula": "CaAgSbTe3", "space_group": "P2_1/m", "property": "point defect", "of": {"defect": "Co on Sb's site"}, "method": {"name": "r²SCAN+rVV10 supercell at one k-point, searched from several starting structures in PBEsol, corrected for its size, and set against HSE06's band edges", "program": "VASP 6.6.1, with our DFT code for the band edges and the permittivity, and pydefect 0.10.1 for the correction", "known_error": "Twenty-nine levels of Ti to Cu, nearly all in tetrahedral semiconductors, were 0.2 eV from measured ones on average, but both in gaps of over 3.5 eV were 0.8 too high; formation energies were 0.5 eV off for Schottky and Frenkel pairs, nearly all in halides, and a like calculation of neutral oxygen vacancies was 0.8 eV off."}, "notes": ["Charges from +2 to −4 were calculated, in a supercell of 48 atoms whose images lie 11.6 Å apart. There, at one mean-value k-point, away from Γ, VASP relaxed 41 defect structures with PBEsol, and then, with r²SCAN+rVV10, the best at each charge that the defect held. A relaxation stops, often at its first step in the second functional, once it is predicted to gain under 4 meV more in the first or 8 meV in the second, and that gain is counted. One that runs out of steps may have up to 50 meV left. The size correction (after Kumagai and Oba) uses a static permittivity of 28 to 100 by axis.", "Where Co has a partly filled d or f shell, its levels are less sure, since r²SCAN misplaces such a shell.", "An electron that might trap itself beside it wasn't sought. Only the nearest neighbours are listed, so longer bonds may be left out.", "The remaining notes are on the crystal's structure and ground state.", "r²SCAN+rVV10 puts Cu's and Ag's filled d levels too high, so such a compound's gap is typically 0.6 to 1.1 eV too narrow, and can close.", "With spin–orbit coupling a gap in r²SCAN+rVV10 is usually too narrow, so it needn't be nearer the real one than the gap without."], "caution": "Some of these results are doubtful; see the notes after them.", "structure": {"cell": {"a": 8.771, "b": 4.334, "c": 9.632, "beta": 102}, "sites": [["Ag", "2e", 0.0758, 0.25, 0.0797], ["Ca", "2e", 0.1802, 0.25, 0.7575], ["Sb", "2e", 0.6698, 0.25, 0.6532], ["Te", "2e", 0.0972, 0.25, 0.3831], ["Te", "2e", 0.5792, 0.25, 0.3379], ["Te", "2e", 0.7372, 0.25, 0.9901]], "relaxed_in": "r²SCAN+rVV10", "starting_structure": "a calculated one from the Alexandria database"}, "values": {"host_band_gap_eV": 1.22, "stable_charges": [0, -1, -2], "further_charges_may_be_stable": true, "transition_levels": [{"charges": "0/-1", "above_valence_band_eV": null, "below_conduction_band_eV": null}, {"charges": "-1/-2", "above_valence_band_eV": 0.66, "below_conduction_band_eV": 0.56}], "formation_energy_with_fermi_level_at_valence_band_top_eV": {"0": null, "-1": 1.49, "-2": 2.15}, "formation_energy_with_fermi_level_in_mid_gap_eV": 0.88, "growth_for_these_energies": {"favours_the_defect": "most", "chemical_potentials_from_elements_at_0_K_eV": {"Co": -0.35, "Sb": -0.14}, "in_equilibrium_with": ["the phases into which the crystal would decompose, in its place", "solid Ag₂Te from the Materials Project", "solid Sb₂Te₃ from the Materials Project", "solid AgSb₆Te₁₀ (structure by analogy)", "solid CoSbTe (structure by analogy)"]}, "unpaired_electrons": {"-1": 3, "-2": 2}, "capture_of_a_carrier": {"charge_before": -2, "captures": "hole", "zero_phonon_line_eV": 0.66, "relaxation_energy_eV": 0.25, "mean_phonon_energy_meV": 12, "huang_rhys_factor": 20.8, "classical_barrier_to_nonradiative_capture_eV": 0.17, "emission_peak_if_radiative_eV": 0.41, "emission_width_at_300_K_eV": 0.27}}, "ground_state": {"method": "r²SCAN+rVV10", "program": "our DFT code", "energy_above_hull_meV_per_atom": 73, "magnetic_order": "none"}, "notes_on_the_results": {"notes": ["Aligned by the mean electrostatic potential, HSE06's valence-band top lies 0.26 eV below r²SCAN+rVV10's, and its conduction-band bottom 0.06 eV above r²SCAN+rVV10's, whose gap is 0.90 eV with the supercell's settings. These values leave out spin–orbit coupling, which narrows the ground state's gap by 0.22 eV. Unless it is said below, a deep level stays put while those edges move, so its depth changes by that edge's shift.", "The level (0/−1) isn't given: a further hole may well be held like the one before it, but this method can't show how deeply. It isn't known whether the defect can turn positive.", "At a charge of −1, with three unpaired electrons and 88% of the atoms' spin on one Co, it has 6 Te at 2.78 to 3.03 Å, where Sb had 6 Te at 2.97 to 3.18 Å. At a charge of −2, with two unpaired electrons and 97% of the atoms' spin on one Co, it has 4 Te at 2.66 to 2.80 Å and 2 Ag at 3.09 to 3.18 Å, where Sb had 6 Te at 2.97 to 3.18 Å (of which 2 Te are now 3.82 to 3.84 Å away), and lies 0.9 Å off the site, and one Te atom has moved 0.7 Å towards the defect's site.", "These energies put the crystal 73 meV per atom above its competing phases of other formulas, so it is taken as level with them, which narrows the chemical potentials' range or fixes them.", "At a charge of −2 the defect can capture a hole from the valence-band top, which frees 0.66 eV. The atoms then move, by 9.8 amu^½ Å in mass-weighted distance, and give 0.25 eV to phonons, so the emission peaks at 0.41 eV. Of that relaxation, 0.07 eV is the correction for the cell's size, mostly for the ions' polarisation beyond it. The motion and its forces are only those within the cell. By the forces that set off that motion, the phonons' mean energy is 12 meV, and so the Huang–Rhys factor is 21. That makes the band 0.13 eV wide at half its height in the cold, and 0.27 eV at 300 K. The two states' parabolas cross 0.17 eV up, which is the classical barrier to capture without light. Any error in HSE06's gap passes into these energies. Stiff modes rule the phonons' mean energy, so the Huang–Rhys factor is a lower bound. This isn't the light of a transition within Co's own d or f shells, which wasn't calculated. In our tests in GaN, this method's emission peaks were 0.15 to 0.9 eV too low.", "These further numbers aren't settled. By r²SCAN+rVV10's own states, at +2, +1, 0, −1, −2, −3 and −4, (0/−1) lies 0.03 eV inside the valence band.", "These numbers aren't settled, and are only for information. With the Fermi level at the valence-band top, the formation energy came out at 1.49 eV or less at a charge of 0. A bound isn't a run's energy, but that of the next charge with a weakly bound carrier added.", "With the Fermi level at the valence-band top, the formation energy is 1.96 eV at a charge of +2, 1.71 eV at +1 and 5.95 eV at −4. By these runs those charges are never stable, and in a larger cell the defect may not keep them.", "With the Fermi level less than 0.14 eV below the conduction-band bottom its energy is below zero, so it would form until it had pushed the Fermi level back. No growth is in equilibrium with so unstable a crystal. Its own atoms' chemical potentials are on average 0.07 eV higher than those that are used, and one element's may be many times that, which would shift the formation energies, but not the levels."]}, "run_times": {"this_property": ["Our DFT code, r²SCAN single point, 2 runs (12 atoms): 12 s (30 k-points) and 23 s (120 k-points) on 4 vCPUs (AMD EPYC).", "Our DFT code, r²SCAN single point with band energies (12 atoms, 72 k-points, bands at 92 k-points): 21 s on 16 vCPUs (AMD EPYC).", "Our DFT code, r²SCAN single point with band energies, 3 runs (12 atoms): from 26 s (72 k-points, bands at 21 k-points) to 33 s (70 k-points, bands at 4 k-points) on 4 vCPUs, summing to 88 s.", "Our DFT code, HSE06 single point with band energies (12 atoms, 48 k-points, bands at 4 k-points): 3.1 min on 16 vCPUs (AMD EPYC).", "Our DFT code, HSE06 single point (12 atoms, 48 k-points): 1.9 min on 16 vCPUs (AMD EPYC).", "Our DFT code, r²SCAN DFPT Γ-point phonons, permittivity and Born charges with their ground state (12 atoms, 72 k-points, 216-point k-mesh for the density and further k-points of its own for the field's response): 8.4 min on 16 vCPUs (Intel Xeon).", "pydefect, finite-size charge corrections, 49 runs: 2 to 3 s each on 4 vCPUs, summing to 2.0 min.", "Its runs, timed or not, include those on the perfect crystal, and any on an element, but not those behind its hull of competing phases."]}}